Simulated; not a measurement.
{"formula": "BaRuZn2In", "space_group": "P4/mmm", "property": "optical response and colour of a metal", "method": {"name": "r²SCAN", "program": "dft", "known_error": "In our tests on 21 metals, its reflectance near 633 nm missed the measured one by 4 percentage points in the median, but by 19 to 28 in copper, TiN and AuAl₂, and in an earlier test by 38 in VN."}, "notes": ["The spectrum is that of independent particles, without local fields or spin–orbit coupling. The free electrons' damping isn't calculated, but taken as 0.1 eV. The transitions between bands are smeared by 0.1 eV, and their lifetimes, which would smooth peaks and dips, are left out.", "A reflectance is a flat surface's at normal incidence, and the colour is that of its mirror reflection in daylight. They and ε are means over polarisations. The film is free-standing and has that mean ε, and the sunlight is AM1.5G. The sphere is far smaller than the wavelength, and a value for a range is a mean over photon energy. The dip is the lowest clear local minimum from 390 to 750 nm, and its place is only rough.", "The lowest plasmon is taken as the first energy at which ε₁ rises through zero with an ε₂ under 2, or under 5 if that zero is sharp. The strongest peak of energy loss can lie far higher. Over 8 eV ε₁ often grazes zero, so the plasmon can be many eV wide, and another zero could have counted. Its energy hasn't been tested against measurement."], "values": {"unscreened_plasma_energy_of_free_electrons_eV": 3.72, "least_unscreened_plasma_energy_over_polarisations_eV": 3.53, "polarisation_of_plasmon_and_onset": "along c", "lowest_plasmon_eV": 11.49, "interband_onset_eV": 0.55, "reflectance_percent": {"450 nm": 30, "550 nm": 37, "633 nm": 38, "650 nm": 37}, "permittivity_at_633_nm": {"ε1": 7.3, "ε2": 11}, "dip_in_reflectance": {"wavelength_nm": 440, "reflectance_percent": 30}, "interband_ε2": {"0.5 eV": 8.9, "0.75 eV": 9.6, "1 eV": 5.0, "1.25 eV": 4.7, "1.5 eV": 6.1, "2 eV": 11, "3 eV": 8.1, "5 eV": 7.7}, "colour_CIELAB": {"L*": 68, "a*": -1, "b*": 8, "C*": 8}, "sunlight_absorbed_by_an_opaque_piece_percent": 60, "daylight_through_a_10_nm_film_percent": 39, "width_of_hyperbolic_range_eV": 0.0, "absorption_of_a_small_sphere_in_water_um2_per_um3": {"400 to 700 nm": 15, "700 to 1350 nm": 10}, "mean_interband_ε2_from_800_to_2500_nm": 6.6}, "structure": {"cell": {"a": 4.946, "c": 5.081}, "sites": [["Ba", "1a", 0, 0, 0], ["Ru", "1d", 0.5, 0.5, 0.5], ["Zn", "2e", 0, 0.5, 0.5], ["In", "1c", 0.5, 0.5, 0]], "relaxed_in": "r²SCAN", "starting_structure": "a calculated one from the Alexandria database"}, "ground_state": {"method": "r²SCAN", "program": "dft", "energy_above_hull_meV_per_atom": 88, "magnetic_order": "none"}, "notes_on_the_results": {"notes": ["The free electrons' plasma energy is 3.72 eV (3.5 across c and 4.1 along c). The plasmon is given for light polarised along c, where the crystal conducts best. That polarisation's ε₁ first rises through zero at 1.01 eV, but with an ε₂ of 6.4 that is too damped to count as a plasmon. The lowest zero that is sharp, or has little loss, is the plasmon at 11.49 eV.", "Up to 8 eV, the mean ε₂ of the transitions between bands has local peaks of 11 at 2.1 eV and 12 at 3.9 eV. For light polarised along c, the ε₂ of the transitions between bands first reaches 1 at 0.55 eV. A clear window, in which it stays under 1 just above the plasmon, is looked for only where the plasmon lies under 5 eV.", "At 633 nm, depending on the polarisation, it reflects 36% across c and 41% along c, a contrast of 5 points.", "Between 0.5 and 5 eV, a small sphere of it in water absorbs with its most prominent peak at 1.08 eV, where its cross-section for each volume is 18 μm² per μm³ and ε is −2.6 + 5.3i for the polarisation that absorbs most. By 5 eV that cross-section has risen further, to 67. The sphere's plasmon needs ε₁ near −3.5 and a small ε₂.", "From 3.99 eV to 4.23 eV, ε₁ is negative for one polarisation and positive for another, and that is the widest of several such stretches. But to count as hyperbolic it has to be larger in size than ε₂ in both, and no such range is 0.05 eV wide. Within that stretch it comes nearest at 4.07 eV, where ε is 1.2 + 11i across c and −1.5 + 14i along c."]}, "run_times": {"this_property": ["r²SCAN single point with independent-particle optics (5 atoms, 490 k-points, 245-point k-mesh for the optics, 77 bands, k·p interpolation between the k-points): 36 s on 4 vCPUs (AMD EPYC)."]}}